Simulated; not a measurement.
{"formula": "La6PdZn2", "space_group": "P-62m", "property": "magnetic ground state among collinear orders", "method": {"name": "r²SCAN", "program": "dft", "known_error": "On metals with no moment on V to Ni or in an f shell in our tests, it told rightly whether a magnet has a net moment or is an antiferromagnet in 4 of 7, gave moments to 7 of 18 that have no magnetic order, and made weak magnets' moments several times too large. Its competing phases and elements may have used any of our builds. Put on one zero, their energies agreed within 0.13 meV per atom in nine of ten, but about one magnetic run in fifty ended in another state."}, "notes": ["The moments are spins alone, and a site's is that within a sphere whose radius is about 0.4 of its atom's shortest bond."], "caution": "Some of these results are doubtful; see the notes after them.", "structure": {"cell": {"a": 8.862, "c": 3.873}, "sites": [["La", "3f", 0.4079, 0, 0], ["La", "3g", 0.7435, 0, 0.5], ["Pd", "1a", 0, 0, 0], ["Zn", "2d", "1/3", "2/3", 0.5]], "relaxed_in": "r²SCAN", "starting_structure": "a calculated one from the Alexandria database"}, "values": {"magnetic_order": "ferromagnetic", "kind_of_order_is_decided_in_this_method": false, "net_moment_μB_per_formula_unit": 0.11, "magnetisation_T": 0.005, "site_moments_μB": {"Zn": -0.07}, "spin_polarisation_at_fermi_level_percent": -1, "list_of_orders": [{"order": "parallel spins", "energy_meV_per_magnetic_atom": -3.3}, {"order": "no moments", "energy_meV_per_magnetic_atom": 0}]}, "ground_state": {"method": "r²SCAN", "program": "dft", "energy_above_hull_meV_per_atom": 52}, "notes_on_the_results": {"notes": ["By their coarse meshes of k-points, the list's energies can be several meV off.", "The polarisation is averaged over about 0.1 eV, and is negative since it favours the minority spin.", "The magnetic order is undecided, since the lowest states are too close to rank with confidence. The values are for one of them. DFT often gives a metal weak moments that the real one lacks, so this one's may not be real.", "No state is clearly lower than this one, of those found from eight collinear starts. The list's distances and energies, per Zn, are from rougher runs with fewer k-points, on the structure relaxed from parallel spins. With the full k-points, and relaxed only where that promised a gain, the best other state lies 2.4 meV per Zn higher. One rougher run, whose opposed spins are slight within the atomic spheres, ended level with parallel spins, and isn't counted among the other states."]}}